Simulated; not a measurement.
{"formula": "U3O8", "space_group": "Ama2", "property": "refractive index and optical absorption", "method": {"name": "r²SCAN+U by independent particles, moved to HSE06's gap, without excitons, local fields, phonons or spin–orbit coupling", "program": "dft", "known_error": "We have no test on magnets, and in our tests on 54 other crystals with direct gaps over 1.2 eV, it missed the refractive index measured below the gap by 3% on average."}, "notes": ["Spin–orbit coupling, which is left out, splits a partly filled f shell, and may change the gap and this spectrum markedly.", "The onsets share the error of HSE06's gap. We have no test on such magnets, and in our tests on four magnetic dioxides of actinides HSE06 missed the measured gap by 0.3 eV on average.", "Coordinates of k are in the reciprocal axes of the conventional cell.", "The remaining notes are on the crystal's structure and ground state.", "The ground state's moments on uranium are the spins alone, without the orbital moments that spin–orbit coupling brings. The real moments on uranium, and their order, may be quite different, or they may vanish.", "In our tests on UO₂, CeO₂ and CeF₃, the gap in r²SCAN+U was about 1 to 3 eV too narrow (against the measured gaps in Chen and Kaltsoyannis, J. Phys. Chem. C 126, 11426, 2022; Lukens et al., Chemical Science, 2023; and Itoh et al., Journal of Luminescence, 2009).", "With spin–orbit coupling a gap in r²SCAN+U is usually too narrow, so it needn't be nearer the real one than the gap without.", "r²SCAN+U can choose the wrong magnetic order, or give one to a crystal that really has none.", "With a U, an order of the f orbitals can distort a crystal far more than it really does."], "caution": "The crystal's structure or ground state is in some doubt; see the notes after the results.", "structure": {"cell": {"a": 8.316, "b": 12.002, "c": 6.736}, "sites": [["U", "4b", 0.25, 0.0002, 0], ["U", "4b", 0.25, 0.1719, 0.4707], ["U", "4b", 0.25, 0.3251, 0.9667], ["O", "4a", 0, 0, 0.0057], ["O", "4b", 0.25, 0.0018, 0.3836], ["O", "4b", 0.25, 0.1304, 0.7692], ["O", "4b", 0.25, 0.1712, 0.1525], ["O", "4b", 0.25, 0.3307, 0.6389], ["O", "4b", 0.25, 0.3808, 0.2602], ["O", "8c", 0.016, 0.3219, 0.9625]], "relaxed_in": "r²SCAN+U (U = 1 eV on uranium)", "starting_structure": "a calculated one from the Materials Project"}, "values": {"refractive_index_at_long_wavelengths": 2.21, "electronic_permittivity": 4.89, "refractive_index_at_589_nm": 2.3, "refractive_index_at_589_nm_by_polarisation": {"along a": 2.28, "along b": 2.26, "along c": 2.35}, "birefringence_at_long_wavelengths": 0.08, "birefringence_at_589_nm": 0.092, "abbe_number": 16, "onset_of_direct_absorption_at_1_per_μm_eV": 2.88, "onset_above_band_gap_eV": 0.02, "onset_of_direct_absorption_at_10_per_μm_eV": 4.23, "direct_absorption_at_589_nm_per_μm": 0, "efficiency_of_an_ideal_solar_cell_0.5_μm_thick_by_direct_absorption_percent": 3.6}, "ground_state": {"method": "r²SCAN+U", "program": "dft", "energy_above_hull_meV_per_atom": 0, "magnetic_order": "ferrimagnetic", "kind_of_order_is_decided_in_this_method": false}, "notes_on_the_results": {"notes": ["Every transition is moved up by 1.42 eV, which makes the least direct gap 2.88 eV, as in HSE06. That is also its band gap, to within 0.02 eV.", "The transition across r²SCAN+U's least direct gap, at the zone-boundary point k = (0, 1, 0), is weak: its Kane energy 2|p|²/m is 0.02 eV, as a mean over polarisations (0.00 along a, 0.03 along b and 0.02 along c). Several states lie at each end, and the Kane energy is summed over those at one end. The first transition at that point whose mean Kane energy is 1 eV or more lies 2.62 eV higher.", "Some polarisation reaches 1 per μm at 2.88 eV, and each has done so by 3.47 eV. But they don't all reach it at once until 4.13 eV. By axis, it is first reached at 3.46 eV along a, 2.88 eV along b and 2.88 eV along c.", "Up to 10 eV, the mean ε₂, smoothed, has peaks of 0.48 at 3.1 eV, 5.6 at 5.3 eV and 5.2 at 7.6 eV.", "Sunlight (AM1.5G) offers 2.7 mA/cm² above the band gap of 2.86 eV, of which a film 500 nm thick on a mirror, with no reflection at its front, absorbs 1.5. With only the radiative loss of a perfect absorber with that gap, a film's efficiency would be 3.6%.", "In a magnet one shift for all transitions is crude, and those within an ion's own shell, which colour many such crystals, are missing. With uranium, spin–orbit coupling could lower the edge by as much as 1.2 eV. If p, d or f levels of uranium form a band edge, spin–orbit coupling mixes them, which can brighten a weak or forbidden transition, though not one that parity forbids, and can shrink the spread between polarisations. r²SCAN+U misplaces the f levels of uranium, so the transitions from or to them are unreliable.", "The remaining notes are on the crystal's structure and ground state.", "The crystal's relaxation began in space group P-62m with 11 atoms in the primitive cell, and didn't keep that symmetry.", "Its opposed U moments are equal, as in an antiferromagnet, and it counts as ferrimagnetic only because no symmetry relates their sites.", "Against the structure on which the magnetic orders were first compared, the lowest one's relaxation strains the crystal by up to 1.7% and shifts atoms by up to 0.14 Å."]}, "run_times": {"this_property": ["HSE06 single point with band energies, 2 runs (22 atoms, 3×3×3 k-mesh, bands at 7 k-points, spin-polarised): 7.5 to 8.3 min each on 16 vCPUs (Intel Xeon).", "PBEsol+U single point, 2 runs (22 atoms, 10 k-points, spin-polarised): 27 to 37 s each on 4 vCPUs (AMD EPYC).", "PBEsol+U search for the lowest filling of the orbitals (22 atoms, 10 k-points, spin-polarised, light settings): 7.6 min on 4 vCPUs (AMD EPYC).", "r²SCAN+U single point with independent-particle optics, 2 runs (22 atoms, 144 k-points, spin-polarised): 2.5 min (1 k-point for the optics, 101 empty bands) and 32 min (142 empty bands) on 16 vCPUs (AMD EPYC).", "Together these used 14 vCPU-hours."]}}